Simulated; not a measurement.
{"formula": "YSF", "space_group": "P4/nmm", "property": "refractive index and optical absorption", "method": {"name": "r²SCAN by independent particles, moved to HSE06's gap, without excitons, local fields, phonons or spin–orbit coupling", "program": "dft", "known_error": "In our tests on 54 crystals with direct gaps over 1.2 eV, it missed the refractive index measured below the gap by 3% on average, while Abbe numbers were about a quarter too high, and absorption near the edge was often only half the measured."}, "notes": ["The onsets share the error of HSE06's gap. In our tests on 150 semiconductors to which it gave 1 to 4 eV, HSE06 missed the measured gap by 0.3 eV on average, and was up to about 1 eV too narrow in ionic ones.", "The remaining notes are on the crystal's structure and ground state.", "The gap in r²SCAN is typically 20 to 30% too narrow, by our tests."], "caution": "The crystal's structure or ground state is in some doubt; see the notes after the results.", "values": {"refractive_index_at_long_wavelengths": 2.31, "electronic_permittivity": 5.32, "refractive_index_at_589_nm": 2.41, "refractive_index_at_589_nm_by_polarisation": {"across c": 2.49, "along c": 2.25}, "birefringence_at_long_wavelengths": 0.184, "birefringence_at_589_nm": 0.239, "abbe_number": null, "onset_of_direct_absorption_at_1_per_μm_eV": 2.69, "onset_above_band_gap_eV": 0.41, "onset_of_direct_absorption_at_10_per_μm_eV": 4.11, "direct_absorption_at_589_nm_per_μm": 0, "efficiency_of_an_ideal_solar_cell_0.5_μm_thick_by_direct_absorption_percent": 8.8}, "structure": {"origin_choice": 2, "cell": {"a": 3.777, "c": 6.82}, "sites": [["Y", "2c", 0.25, 0.25, 0.227], ["S", "2c", 0.25, 0.25, 0.6457], ["F", "2a", 0.75, 0.25, 0]], "relaxed_in": "r²SCAN", "starting_structure": "a calculated one from the Materials Project"}, "ground_state": {"method": "r²SCAN", "program": "dft", "energy_above_hull_meV_per_atom": 0, "magnetic_order": "none"}, "notes_on_the_results": {"notes": ["Every transition is moved up by 0.51 eV, which makes the least direct gap 2.28 eV, as in HSE06. That is also its band gap.", "The transition across r²SCAN's least direct gap, at Γ, is forbidden or nearly so: its Kane energy 2|p|²/m is under 0.01 eV. The first transition at that point whose mean Kane energy is 1 eV or more lies 1.70 eV higher.", "Direct absorption that is under 1 per μm, but can still matter in a thick piece, begins at the least direct gap of 2.28 eV.", "Some polarisation reaches 1 per μm at 2.62 eV, and at 3.73 eV all of them do, a spread of 1.11 eV. By axis, it is first reached at 2.62 eV across c and 3.73 eV along c.", "Up to 9 eV, the mean ε₂, smoothed, has a peak of 13 at 6.8 eV.", "The mean index rises by 0.1069 from 656 to 486 nm, for an Abbe number of 13.2, which doesn't count, since the crystal absorbs at or near those wavelengths.", "Sunlight (AM1.5G) offers 9.3 mA/cm² above the band gap of 2.28 eV, of which a film 500 nm thick on a mirror, with no reflection at its front, absorbs 4.9. With only the radiative loss of a perfect absorber with that gap, a film's efficiency would be 8.8%.", "The remaining notes are on the crystal's structure and ground state.", "Only estimates put some other structures of this formula higher, so one may still be lower. They rest partly on a stored DFT result in the DFT code's r²SCAN, and partly on a structure that a learned potential relaxed, and DFT didn't."]}, "run_times": {"this_property": ["HSE06 single point (6 atoms, 108 k-points): 5 s on 16 vCPUs (AMD EPYC).", "r²SCAN single point with independent-particle optics, 2 runs (6 atoms, 192 k-points): 7 s (1 k-point for the optics, 20 empty bands) and 85 s (31 empty bands) on 4 vCPUs (AMD EPYC).", "Together these used 7.5 vCPU-minutes."]}}